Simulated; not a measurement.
{"formula": "CuI", "space_group": "F-43m", "property": "the gap in a hybrid made for molecules, with unscreened exchange at long range", "method": {"name": "a long-range corrected hybrid, starting from the crystal as relaxed in r²SCAN+rVV10", "program": "dft", "settings": {"hybrid": "LC-wPBE"}, "run_in": "LC-ωPBE", "as_run": ["The DFT code calculated the crystal as relaxed in r²SCAN+rVV10, with no atom moved, in LC-ωPBE, which has no exact exchange at short range and 100% at long range, on PBE."], "in_general": "CAM-B3LYP (Yanai et al., 2004) and LC-ωPBE (Vydrov and Scuseria, 2006) lack a crystal's screening. Spin–orbit coupling and zero-point motion are left out. Allowing for those, in our tests CAM-B3LYP's gaps were 1 to 3 eV too wide in semiconductors and main-group oxides, and LC-ωPBE's 4 to 5, reaching 5 and 7 with partly filled d shells. CAM-B3LYP was within about 1 eV in alkali halides and alkaline-earth fluorides. The DFT code gives the levels and the moments. Our own scripts find the band edges, taking levels between the k-mesh's points from a like hybrid of shorter range.", "caveats": ["Spin–orbit coupling, which is left out, may narrow this gap. In our tests on 207 iodides, pooled over methods from PBE and r²SCAN to hybrids and G₀W₀, it took 0.2 eV off the gap in the median, and up to 0.5."]}, "notes": ["The DFT code calculated the crystal as relaxed in r²SCAN+rVV10, with no atom moved, in LC-ωPBE, which has no exact exchange at short range and 100% at long range, on PBE."], "structure": {"cell": {"a": 5.981}, "sites": [["Cu", "4a", 0, 0, 0], ["I", "4c", 0.25, 0.25, 0.25]], "relaxed_in": "r²SCAN+rVV10", "starting_structure": "a measured one from the Crystallography Open Database"}, "values": {"band_gap_by_LC-ωPBE_in_eV": 7.38}, "notes_on_the_results": {"notes": ["Band gap (LC-ωPBE): 7.38 eV, direct, at Γ. Spin–orbit coupling, which is left out, may narrow this gap. In our tests on 207 iodides, pooled over methods from PBE and r²SCAN to hybrids and G₀W₀, it took 0.2 eV off the gap in the median, and up to 0.5. r²SCAN+rVV10's own gap is 1.67 eV, and direct."]}, "run_times": {"this_calculation": ["LC-ωPBE single point (2 atoms, 6×6×6 k-mesh): 6 s on 16 vCPUs (Intel Xeon).", "The DFT code, double-range-separated hybrid single point with band energies (2 atoms, 6×6×6 k-mesh, bands at 1 k-point): 7 s on 16 vCPUs (Intel Xeon).", "Together these used 3.5 vCPU-minutes."]}}